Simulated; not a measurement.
{"formula": "YFeIr", "space_group": "Imma", "property": "magnetocrystalline anisotropy and orbital moments", "method": {"name": "r²SCAN with spin–orbit coupling, in the projected form, by second variation, summed by tetrahedra, without the spins' canting", "program": "dft", "known_error": "On 20 ferromagnetic metals in our tests, given their measured structures and orders, it had the measured easy direction for 16 and the anisotropy constant within a factor of two for 10, but another order can reverse its sign. r²SCAN has no unique form for spins that can tilt. On 60 random magnets with small cells, in the DFT code but with smearing, older PAW data and coarser k-meshes, the spin–orbit part in its multicollinear form, which we trust less, differed from the projected form's by a median of 21%, and had the other sign for 6."}, "notes": ["The anisotropy field is 2K/M, the magnetic hardness is √(K/μ₀M²), and the bound on the energy product is for a coercivity as large as that field.", "With so heavy an element, second variation can be a third off a self-consistent result.", "The anisotropy is for 0 K, and includes the dipolar energy. We haven't tested the orbital moments against measurements.", "The remaining notes are on the crystal's structure and ground state.", "r²SCAN puts the magnetic metals Cr, Fe and Co too low in energy beside many of their compounds, so one that has been made can seem unstable, most of all where that element is among its competing phases.", "r²SCAN can give a metal moments that are too large, or that the real one lacks, and can choose the wrong order."], "structure": {"cell": {"a": 5.097, "b": 5.591, "c": 7.292}, "sites": [["Y", "4e", 0, 0.25, 0.6247], ["Fe", "4c", 0.25, 0.25, 0.25], ["Ir", "4a", 0, 0, 0]], "relaxed_in": "r²SCAN", "starting_structure": "a calculated one, made by putting other elements into a structure from the Materials Project or the Crystallography Open Database and relaxing it with the learned potential PET-OMat"}, "values": {"anisotropy_constant_MJ_per_m3": 2.33, "anisotropy_energy_meV_per_magnetic_atom": 0.76, "easy_axis": "a", "hard_axis": "c", "direction_is_clear_of_the_k_point_error": true, "anisotropy_field_T": 9.7, "magnetic_hardness_parameter": 2.83, "bound_on_the_energy_product_kJ_per_m3": 73, "spin_magnetisation_T": 0.61, "orbital_moments_μB": {"spins along a": {"Y": -0.009, "Fe": 0.099, "Ir": 0.04}, "spins along b": {"Y": -0.007, "Fe": 0.093, "Ir": 0.064}}}, "ground_state": {"method": "r²SCAN", "program": "dft", "energy_above_hull_meV_per_atom": 4, "magnetic_order": "ferromagnetic"}, "notes_on_the_results": {"notes": ["Spin–orbit coupling is added to the collinear state by second variation. In r²SCAN the spin moments within atomic spheres are Y −0.20, Fe 2.91, Ir 0.33 μB. The magnetic atoms are taken to be those of Fe.", "The easiest direction is a. Spins along b cost 0.76 meV per magnetic atom more, and along c, the hardest, 1.76. The barrier between the first two is K = 2.33 MJ/m³, to within about 0.20 from the k-points and how they are summed.", "In meV per magnetic atom, the energy along b less that along a is made of +0.73 from spin–orbit coupling in second variation with smearing, −0.05 from removing the smearing and +0.07 from the dipolar fields between the atoms (without a sample's shape). Half the change in each element's spin–orbit energy is Y +0.00, Fe −0.27, Ir +0.89. That splits what two elements cause together equally between them, and would add up to the first part if second order were exact.", "Orbital moments are means over a site's atoms, projected on orthogonalised (Löwdin) atomic orbitals, in second variation, and positive where parallel to the atom's spin.", "The dipolar part is summed over the spin density of the run without spin–orbit coupling. It leaves out each atom's field on itself, taking an atom to be all the points that lie nearest to it.", "In its projected form, r²SCAN sees the spin density only along the direction that is being tested, so a tilt of the spins away from that direction has no exchange field. Symmetry lets the spins cant when they lie along some of these directions. The projected form leaves out the energy of that canting, which can exceed the whole anisotropy, and reverse its sign.", "The finest k-mesh has 11,664 points. The directions' energies are summed on it by tetrahedra, which have no smearing but converge more slowly with the k-mesh. The density, the spin and orbital moments and the elements' shares have a Gaussian smearing of 0.1 eV. The PAW data and the cutoff, of 627 eV, are the defaults of the DFT code."]}, "run_times": {"this_property": ["r²SCAN single point (6 atoms, 432 k-points, spin-polarised): 21 s on 4 vCPUs (Intel Xeon).", "NumPy and SciPy, dipolar sum over the spin density: 3 s on 4 vCPUs (Intel Xeon).", "r²SCAN single point with force-theorem magnetic anisotropy, continued from the converged state, 2 runs (6 atoms, 432 k-points, spin-polarised): 4.0 min (3,456-point k-mesh for the non-self-consistent bands) and 8.8 min (11,664-point k-mesh for the non-self-consistent bands) on 4 vCPUs (Intel Xeon).", "Together these used 53 vCPU-minutes."]}}